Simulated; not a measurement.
{"formula": "ZnSnP2", "space_group": "I-42d", "property": "point defect", "of": {"defect": "Zn on Sn's site"}, "method": {"name": "r²SCAN supercell at one k-point, searched from several starting structures in PBEsol, corrected for its size, and set against HSE06's band edges", "program": "VASP 6.6.1, with our DFT code for the band edges and the permittivity, and pydefect 0.10.1 for the correction", "known_error": "This sort of defect wasn't checked systematically, but donors' levels deeper than 0.1 eV were 0.4 eV from measured ones on average, and anion vacancies' 0.6 eV; formation energies were 0.5 eV off for Schottky and Frenkel pairs, nearly all in halides, and a like calculation of neutral oxygen vacancies was 0.8 eV off."}, "notes": ["Charges from 0 to −2 were calculated, in a supercell of 48 atoms whose images lie 10.6 Å apart. There, at one mean-value k-point, away from Γ, VASP relaxed six defect structures with PBEsol, and then, with r²SCAN, the best at each charge that the defect held. A relaxation stops, often at its first step in the second functional, once it is predicted to gain under 4 meV more in the first or 8 meV in the second, and that gain is counted. One that runs out of steps may have up to 50 meV left. The size correction (after Kumagai and Oba) uses a static permittivity of 12.7 to 13.0 by axis.", "Only the nearest neighbours are listed, so longer bonds may be left out.", "The remaining notes are on the crystal's structure and ground state.", "The gap in r²SCAN is typically 20 to 30% too narrow, by our tests."], "caution": "Some of these results are doubtful; see the notes after them.", "values": {"host_band_gap_eV": 1.67, "stable_charges": [0, -1, -2], "further_charges_may_be_stable": true, "transition_levels": [{"charges": "0/-1", "above_valence_band_eV": null, "below_conduction_band_eV": null}, {"charges": "-1/-2", "above_valence_band_eV": 0.22, "below_conduction_band_eV": 1.45}], "formation_energy_with_fermi_level_at_valence_band_top_eV": {"0": null, "-1": 1.97, "-2": 2.2}, "formation_energy_with_fermi_level_in_mid_gap_eV": 0.52, "growth_for_these_energies": {"favours_the_defect": "most", "chemical_potentials_from_elements_at_0_K_eV": {"Zn": -0.2, "Sn": -0.1}, "in_equilibrium_with": ["solid ZnP₂ from the Materials Project", "solid Zn₃P₂ from the Materials Project"]}, "opposite_growth": {"chemical_potentials_from_elements_at_0_K_eV": {"Zn": -0.89, "Sn": 0.0}, "in_equilibrium_with": ["solid SnP from our own calculations"], "adds_to_formation_energy_eV": 0.79}, "unpaired_electrons": {"-1": 1, "-2": 0}}, "structure": {"cell": {"a": 5.65, "c": 11.325}, "sites": [["Zn", "4a", 0, 0, 0], ["Sn", "4b", 0, 0, 0.5], ["P", "8d", 0.2283, 0.25, 0.125]], "relaxed_in": "r²SCAN", "starting_structure": "a calculated one from the Materials Project"}, "ground_state": {"method": "r²SCAN", "program": "our DFT code", "energy_above_hull_meV_per_atom": 0, "magnetic_order": "none"}, "notes_on_the_results": {"notes": ["Aligned by the mean electrostatic potential, HSE06's valence-band top lies 0.28 eV below r²SCAN's, and its conduction-band bottom 0.14 eV above r²SCAN's, whose gap is 1.25 eV with the supercell's settings. These values leave out spin–orbit coupling, which narrows the ground state's gap by 0.02 eV. Unless it is said below, a deep level stays put while those edges move, so its depth changes by that edge's shift.", "The level (0/−1) isn't given: a further hole may well be held like the one before it, but this method can't show how deeply. It isn't known whether the defect can turn positive. At a charge of −1 the hole has a wide orbital made of the band's own states, so that hole's energy is counted from the valence-band top, and moves with it from r²SCAN to HSE06.", "At a charge of −2, it has 4 P at 2.38 Å, where Sn had 4 P at 2.52 Å. At a charge of −1, with one unpaired electron and 39% of the atoms' spin on three P, it has 4 P at 2.36 to 2.43 Å, where Sn had 4 P at 2.52 Å.", "The following capture's numbers are only for information, and aren't settled, since a carrier has a wide orbital, which so small a cell confines. At a charge of −1 the defect can capture an electron from the conduction-band bottom, which frees 1.45 eV. The atoms then move, by 1.0 amu^½ Å in mass-weighted distance, and give 0.11 eV to phonons, so the emission peaks at 1.34 eV. Of that relaxation, 0.05 eV is the correction for the cell's size, mostly for the ions' polarisation beyond it. The motion and its forces are only those within the cell. They relax too little within the cell for the phonons' energy to be told from noise, but by a classical estimate the band is 0.18 eV wide at half its height at 300 K. As it came, that energy is 30 meV, for a Huang–Rhys factor of 3.7, which is only for information. The two states' parabolas cross 4.2 eV up, which is the classical barrier to capture without light. Any error in HSE06's gap passes into these energies.", "These further numbers aren't settled. By r²SCAN's own states, at 0, −1 and −2, (0/−1) lies 0.15 eV inside the valence band. A carrier in a wide orbital is counted from its band edge there, and moves with it from r²SCAN to HSE06. The energy of so spread a hole depends on the cell. At its one k-point, the perfect crystal's highest filled level lies 0.45 eV below the valence-band top.", "These numbers aren't settled, and are only for information. With the Fermi level at the valence-band top, the formation energy came out at 1.93 eV or less at a charge of 0. A bound isn't a run's energy, but that of the next charge with a weakly bound carrier added.", "With the Fermi level less than 0.58 eV below the conduction-band bottom its energy is below zero, so it would form until it had pushed the Fermi level back."]}, "run_times": {"this_property": ["Our DFT code, r²SCAN single point (8 atoms, 75 k-points): 4 s on 4 vCPUs (AMD EPYC 9R45).", "Our DFT code, HSE06 single point with band energies (8 atoms, 75 k-points, bands at 2 k-points): 29 s on 16 vCPUs (AMD EPYC).", "Our DFT code, r²SCAN single point with band energies (8 atoms, 5×5×5 k-mesh, bands at 4 k-points): 10 s on 4 vCPUs (AMD EPYC).", "Our DFT code, r²SCAN DFPT Γ-point phonons, permittivity and Born charges with their ground state (8 atoms, 147 k-points, 8×8×8 k-mesh for the density and further k-points of its own for the field's response): 30 s on 16 vCPUs (AMD EPYC).", "pydefect, finite-size charge corrections, 7 runs: 2 to 3 s each on 4 vCPUs (AMD EPYC), summing to 17 s.", "Its runs, timed or not, include those on the perfect crystal, and any on an element, but not those behind its hull of competing phases."]}}